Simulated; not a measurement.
{"formula": "In2S3", "space_group": "Pbam", "property": "electric field gradients and quadrupole couplings", "method": {"name": "r²SCAN+rVV10", "program": "dft", "known_error": "In our tests on 74 crystals, 83 quadrupole couplings of various elements lay typically 10% from the measured ones, and within 25% four times in five, though small ones can be far off."}, "notes": ["The gradients are for atoms at rest. Vzz is the tensor's principal value of largest size. A coupling is the size of eQVzz/h, for the isotope's tabulated quadrupole moment Q (Stone, IAEA, INDC(NDS)-0833, 2021). A site's number counts its element's sites in the structure's order.", "Spin–orbit coupling is left out, which can move the gradients at and beside In. In our tests it moved some heavy elements' by next to nothing, and Bi's in Bi₂Se₃ by over half.", "The remaining notes are on the crystal's structure and ground state.", "The gap in r²SCAN+rVV10 is typically 20 to 30% too narrow, by our tests."], "values": {"sites": {"In1": {"Vzz_1e21_V_per_m2": -8.3, "asymmetry": 0.76, "Vzz_axis": "towards a neighbouring S", "isotope": "115In", "quadrupole_coupling_size_MHz": 155, "highest_NQR_line_MHz": 24.6}, "In2": {"Vzz_1e21_V_per_m2": 11.2, "asymmetry": 0.21, "Vzz_axis": "at 12° to its shortest bond (to S)", "isotope": "115In", "quadrupole_coupling_size_MHz": 208, "highest_NQR_line_MHz": 34.6}, "S1": {"Vzz_1e21_V_per_m2": -4.38, "asymmetry": 0.15, "isotope": "33S", "quadrupole_coupling_size_MHz": 7.35, "highest_NQR_line_MHz": 3.69}, "S2": {"Vzz_1e21_V_per_m2": -8.8, "asymmetry": 0.53, "isotope": "33S", "quadrupole_coupling_size_MHz": 14.8, "highest_NQR_line_MHz": 7.73}, "S3": {"Vzz_1e21_V_per_m2": -4.21, "asymmetry": 0.27, "isotope": "33S", "quadrupole_coupling_size_MHz": 7.07, "highest_NQR_line_MHz": 3.58}}}, "structure": {"cell": {"a": 9.534, "b": 13.2, "c": 3.796}, "sites": [["In", "4g", 0.2414, 0.2411, 0], ["In", "4h", 0.2211, 0.9633, 0.5], ["S", "4g", 0.0726, 0.8804, 0], ["S", "4g", 0.1661, 0.5695, 0], ["S", "4h", 0.1061, 0.3119, 0.5]], "relaxed_in": "r²SCAN+rVV10", "starting_structure": "a calculated one from the Open Quantum Materials Database"}, "ground_state": {"method": "r²SCAN+rVV10", "program": "dft", "energy_above_hull_meV_per_atom": 73, "magnetic_order": "none"}, "notes_on_the_results": {"notes": ["By Löwdin's projections, In1's p orbital along the axis of Vzz holds 0.54 electrons, and the two across it 0.49 each on average; In2's p orbital along the axis of Vzz holds 0.44 electrons, and the two across it 0.52 each on average. These counts move charge from anions to cations, so they compare only between sites with like neighbours, and to about 0.03 electron. In our tests an imbalance of under 0.2 electron followed the gradient poorly.", "The remaining notes are on the crystal's structure and ground state.", "The crystal's relaxation began in space group P2_1/c with 20 atoms in the primitive cell, and ended within 0.03 Å of the higher symmetry of space group Pbam.", "The crystal lies 73 meV per atom above another structure of this formula, a measured one (COD 4000813) in space group I4_1/amd."]}, "run_times": {"this_property": ["r²SCAN+rVV10 single point with electric field gradients (20 atoms, 84 k-points): 21 s on 16 vCPUs (Intel Xeon).", "r²SCAN+rVV10 single point (20 atoms, 84 k-points): 12 s on 16 vCPUs (AMD EPYC).", "Together these used 8.8 vCPU-minutes."]}}